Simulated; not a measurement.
{"formula": "In4P6N12S", "space_group": "Cm", "property": "band gap under pressure", "method": {"name": "r²SCAN, from cells of slightly less and more volume with the shape and atoms relaxed, at 0 K", "program": "dft", "known_error": "In our tests of r²SCAN on nine mostly stiff crystals without moments, the gap's dE/d ln V was on average 1.0 eV from the measured one and its dE/dP 7 meV per GPa, though a soft crystal's error per GPa can be many times that."}, "caution": "Some of these results are doubtful; see the notes after them.", "values": {"gap_slope_with_pressure_meV_per_GPa": null, "gap_slope_with_log_volume_eV": null, "least_direct_gap_slope_with_log_volume_eV": null, "hydrostatic_bulk_modulus_GPa": null}, "structure": {"cell": {"a": 8.761, "b": 11.807, "c": 7.432, "beta": 126.12}, "sites": [["In", "2a", 0, 0, 0], ["In", "2a", 0.2302, 0, 0.534], ["In", "4b", 0.2799, 0.3238, 0.2581], ["P", "4b", 0.0848, 0.3749, 0.4992], ["P", "4b", 0.3357, 0.1283, -0.0034], ["P", "4b", 0.4539, 0.2558, 0.7496], ["N", "2a", 0.2679, 0, 0.9666], ["N", "2a", 0.5191, 0, 0.5138], ["N", "4b", 0.0229, 0.337, 0.249], ["N", "4b", 0.1683, 0.211, 0.9675], ["N", "4b", 0.3134, 0.3643, 0.6621], ["N", "4b", 0.379, 0.1533, 0.8181], ["N", "4b", 0.4609, 0.2173, 0.5388], ["S", "2a", 0.7154, 0, 0.0677]], "relaxed_in": "r²SCAN", "starting_structure": "a guess, made by putting other elements into another crystal's structure, and relaxing or resizing it with learned potentials"}, "ground_state": {"method": "r²SCAN", "program": "dft", "energy_above_hull_meV_per_atom": 79, "band_gap_eV": 0.99, "magnetic_order": "none"}, "notes_on_the_results": {"notes": ["Under pressure the structure rearranges, with atoms moving by up to 0.14 Å, so the numbers that follow may be far off, and don't count as results. With 2% less and more volume (steps of 0.02 in ln V), and the shape and atoms relaxed, the pressure changes by +0.92 and −1.47 GPa, which is a bulk modulus of 59.9 GPa. Each 1% of volume changes a by 0.48%, b by 0.19% and c by 0.34%, and the angles too. The r²SCAN gap changes by −189 meV when squeezed and by +60 meV when stretched. Those make no single slope. The squeezed side alone gives a dE/d ln V of 9.46 eV and the stretched side 2.99, and neither counts as a result. The least direct gap changes by −261 meV when squeezed and by +112 meV when stretched. Those make no single slope. The squeezed side alone gives a dE/d ln V of 13.03 eV and the stretched side 5.59, and neither counts as a result.", "The remaining notes are on the crystal's structure and ground state.", "At its size, the gap in r²SCAN is typically 20 to 40% too narrow, by our tests, and can be under half the real one."]}, "run_times": {"this_property": ["r²SCAN relaxation in a fixed cell, 9 runs (23 atoms, 5×5×5 k-mesh): from 39 s (5 steps) to 73 s (9 steps) on 16 vCPUs (AMD EPYC), summing to 8.8 min.", "r²SCAN single point with band energies, 3 runs (23 atoms): from 14 s (3×3×3 k-mesh, bands at 55 k-points) to 15 s (72 k-points, bands at 28 k-points) on 16 vCPUs (AMD EPYC), summing to 43 s.", "Together these used 2.5 vCPU-hours."]}}